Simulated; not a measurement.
{"formula": "AgAsSeO6", "space_group": "P312", "property": "lattice thermal conductivity", "of": {"temperature_K": 600}, "method": {"name": "the phonons' Boltzmann equation with three-phonon, four-phonon and isotope scattering, and wave-like tunnelling between branches, on forces from r²SCAN", "program": "The DFT code, phono3py 4.13 and FourPhonon 1.3, with our own scripts for the force constants", "known_error": "In our test of r²SCAN near 300 K on 44 crystals that are bonded in three dimensions, it lay typically 13% above single crystals' measured values and 50% above polycrystals', and one in ten was off by a factor of 2."}, "notes": ["The crystal is taken as perfectly ordered, and any mixing of its elements on one kind of site, as in a solid solution, would usually lower the conductivity, and greatly if their masses differ widely.", "The conductivity is a mean over directions, for the perfect lattice as it is at 0 K, whether or not that survives to this temperature.", "The force constants were fitted to the forces in 158 randomly displaced supercells, with Born charges found by perturbation theory with r²SCAN.", "The strongest bonds set the cubic forces' share, which says little of a loosely held atom.", "The carriers' medians are weighted by the heat that each mode carries, and that of the free path needn't be the product of the other two. These medians follow whichever modes still carry the heat, so more scattering can raise them.", "The carriers' speed along a direction is only its part that way, and the figures that name no direction are of the mean.", "Branches are counted from the lowest at each wavevector.", "The phonons' mesh has 1,089 wavevectors, and a listed mode's share of the heat is that of all its equivalent wavevectors together. The modes nearest Γ also stand for the longer waves that the mesh misses, so their shares, and those of the lowest frequencies, depend on the mesh. The four-phonon rates are sampled at random, so the lifetime and share of a mode that is scattered mostly that way can be far off.", "Tunnelling between branches is in the conductivity, and is left out of the shares of the heat and of the medians.", "Wavevectors q are in the reciprocal axes of the conventional cell.", "The remaining notes are on the crystal's structure and ground state.", "r²SCAN puts Cu's and Ag's filled d levels too high, so such a compound's gap is typically 0.8 to 1.5 eV too narrow, and can close."], "caution": "Some of these results are doubtful; see the notes after them.", "structure": {"cell": {"a": 4.823, "c": 5.36}, "sites": [["Ag", "1a", 0, 0, 0], ["As", "1d", "1/3", "2/3", 0.5], ["Se", "1f", "2/3", "1/3", 0.5], ["O", "6l", 0.38, 0.0044, 0.3081]], "relaxed_in": "r²SCAN", "starting_structure": "a calculated one from the Alexandria database"}, "values": {"conductivity_W_per_m_K": 3.0, "conductivity_by_axis_W_per_m_K": {"a": 4.1, "b": 4.1, "c": 0.8}, "isotopically_pure_conductivity_W_per_m_K": 3.0, "conductivity_in_100_nm_grains_W_per_m_K": 2.9, "conductivity_by_axis_within_one_100_nm_grain_W_per_m_K": {"a": 3.9, "b": 3.9, "c": 0.72}, "frequency_below_which_heat_is_carried_in_100_nm_grains_cm-1": {"50%": 195, "90%": 435}, "percent_of_heat_by_the_lowest_three_branches_in_100_nm_grains": 24, "lattice_thermal_diffusivity_mm2_per_s": 0.97, "isochoric_heat_capacity_MJ_per_m3_K": 3.13, "heat_carriers": {"median_free_path_nm": 3.6, "median_speed_km_per_s": 2.9, "median_lifetime_ps": 1.1, "percent_of_heat_capacity_that_carries_half_the_heat": 5.0}, "heat_carriers_along_the_best_direction": {"median_speed_km_per_s": 2.5, "median_lifetime_ps": 1.0, "percent_of_heat_capacity_that_carries_half_the_heat": 3.1}, "heat_carriers_along_the_worst_direction": {"median_speed_km_per_s": 2.0, "median_lifetime_ps": 2.1, "percent_of_heat_capacity_that_carries_half_the_heat": 0.24}, "frequency_below_which_heat_is_carried_cm-1": {"50%": 194, "90%": 422}, "percent_of_heat_by_frequency_cm-1": {"0 to 100": 30, "100 to 200": 24, "200 to 300": 17, "300 to 400": 16, "400 to 500": 5, "500 to 600": 4, "over 600": 4}, "percent_of_heat_by_branch": {"1": 6, "2": 9, "3": 12, "4": 4, "5": 6, "6": 11, "7 to 27": 52}, "modes_that_carry_the_most_heat": [{"branch": 2, "at": "q = (1/11, 0, 0)", "equivalent_wavevectors": 6, "frequency_cm-1": 26, "speed_km_per_s": 3.4, "lifetime_ps": 18, "percent_of_heat": 2.9}, {"branch": 3, "at": "q = (1/11, 0, 1/9)", "equivalent_wavevectors": 12, "frequency_cm-1": 50, "speed_km_per_s": 5.0, "lifetime_ps": 3.2, "percent_of_heat": 2.0}, {"branch": 2, "at": "q = (1/11, 0, 1/9)", "equivalent_wavevectors": 12, "frequency_cm-1": 28, "speed_km_per_s": 3.1, "lifetime_ps": 7.9, "percent_of_heat": 1.9}, {"branch": 3, "at": "q = (1/11, 0, 0)", "equivalent_wavevectors": 6, "frequency_cm-1": 48, "speed_km_per_s": 5.5, "lifetime_ps": 3.8, "percent_of_heat": 1.6}, {"branch": 1, "at": "q = (1/11, 0, 1/9)", "equivalent_wavevectors": 12, "frequency_cm-1": 26, "speed_km_per_s": 2.7, "lifetime_ps": 8.6, "percent_of_heat": 1.6}, {"branch": 3, "at": "q = (0, 0, 1/9)", "equivalent_wavevectors": 2, "frequency_cm-1": 27, "speed_km_per_s": 3.8, "lifetime_ps": 15, "percent_of_heat": 1.1}, {"branch": 19, "at": "q = (1/11, 0, 1/9)", "equivalent_wavevectors": 12, "frequency_cm-1": 582, "speed_km_per_s": 13, "lifetime_ps": 0.41, "percent_of_heat": 1.1}, {"branch": 6, "at": "q = (3/11, −1/11, 1/9)", "equivalent_wavevectors": 12, "frequency_cm-1": 150, "speed_km_per_s": 6.2, "lifetime_ps": 1.1, "percent_of_heat": 0.8}], "heat_capacity_weighted_anharmonic_linewidth_percent_of_frequency": 3.3, "cubic_forces_at_classical_thermal_displacements_percent_of_harmonic": 16, "four_phonon_percent_of_heat_carrying_phonons_scattering": 16, "tunnelling_percent_of_conductivity": 12}, "ground_state": {"method": "r²SCAN", "program": "dft", "energy_above_hull_meV_per_atom": 42, "magnetic_order": "none"}, "notes_on_the_results": {"notes": ["The conductivity would be 23% higher without four-phonon scattering, and 2% lower in the relaxation-time approximation.", "Our own correction for the longest sound waves, which phono3py's mesh samples poorly, gives 4% of the conductivity.", "The grains' walls are taken to scatter every phonon. The conductivity in grains includes 0.38 W/(m K) of tunnelling, which was calculated again with the walls' scattering added to the modes' widths. The values by axis within one grain include tunnelling.", "Tunnelling isn't calculated again for the mean values without four-phonon scattering and with one isotope of each element, but is held at 0.37 W/(m K).", "By the fitted force constants, the lowest optical mode at Γ is 78 cm⁻¹, moving the atoms mostly perpendicular to c, with 70% of its kinetic energy on Ag and 12% on O; and the lowest mode of the waves that double the cell, at A, is 37 cm⁻¹, moving the atoms mostly perpendicular to c, with 38% of its kinetic energy on O, 31% on Se and 30% on As. Under 40 cm⁻¹ the fit can be off by tens of cm⁻¹, and can hide a weak instability. A mode can be low because its atoms are heavy, so these shares needn't show which atom is held most loosely.", "A separate calculation of its harmonic spectrum, by frozen waves, found no imaginary mode at its own wavevectors."]}, "run_times": {"this_property": ["Drawing of randomly displaced supercells: 2 s on 4 vCPUs (AMD EPYC).", "r²SCAN single point, 76 runs: from 7 s (45 atoms, 12 k-points) to 24 s (45 atoms, 50 k-points) on 16 vCPUs, summing to 13 min.", "r²SCAN single point, 86 runs: from 10 s (27 atoms, 24 k-points) to 31 s (36 atoms, 18 k-points) on 4 vCPUs (AMD EPYC), summing to 28 min.", "r²SCAN DFPT permittivity and Born charges with their ground state (9 atoms, 294 k-points, further k-points of its own for the field's response): 24 s on 16 vCPUs (AMD EPYC).", "phono3py and FourPhonon, phonon Boltzmann transport with three-phonon scattering and randomly sampled four-phonon processes, after a fit of force constants to given forces (9 atoms, 1,089 three-phonon q-points): 4.8 min on 16 vCPUs (AMD EPYC).", "Together these used 6.6 vCPU-hours."]}}